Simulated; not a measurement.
{"formula": "CoAl2Cr3S8", "space_group": "R3m", "property": "electric field gradients and quadrupole couplings", "method": {"name": "r²SCAN", "program": "dft", "known_error": "In our tests on 74 crystals, none a known magnet or with a U, 83 quadrupole couplings lay typically 10% from the measured ones, but small ones can be far off, and in four salts with nearly degenerate d orbitals Fe's Mössbauer splittings were mostly 1.6 to 3 times too large."}, "notes": ["The gradients are for atoms at rest. Vzz is the tensor's principal value of largest size. A coupling is the size of eQVzz/h, for the isotope's tabulated quadrupole moment Q (Stone, IAEA, INDC(NDS)-0833, 2021). A site's number counts its element's sites in the structure's order.", "The gradients are those of the magnetic state, whose order, uneven filling of the orbitals or slight distortion can give a site a gradient or an asymmetry that the structure's symmetry forbids. Where it makes a site's atoms differ, the largest is given. An NQR line leaves out the hyperfine field of that order, which would split it.", "The remaining notes are on the crystal's structure and ground state.", "r²SCAN's large moments can open a gap in a chalcogenide or pnictide of Fe, Co or Ni that is really a metal, as FeSe is, though a real gap may also be over twice as wide.", "r²SCAN can choose the wrong magnetic order, or give one to a crystal that really has none."], "caution": "Some of these results are doubtful; see the notes after them.", "structure": {"cell": {"a": 7.009, "c": 17.327}, "sites": [["Co", "3a", 0, 0, 0], ["Al", "3a", 0, 0, 0.2532], ["Al", "3a", 0, 0, 0.6356], ["Cr", "9b", 0.1706, 0.8294, 0.4605], ["S", "3a", 0, 0, 0.3851], ["S", "3a", 0, 0, 0.8689], ["S", "9b", 0.1586, 0.8414, 0.7156], ["S", "9b", 0.1777, 0.8223, 0.2107]], "relaxed_in": "r²SCAN", "starting_structure": "a calculated one, made by putting other elements into a structure from the Materials Project or the Crystallography Open Database and relaxing it with the learned potential PET-OMat"}, "values": {"sites": {"Co": {"Vzz_1e21_V_per_m2": -1.59, "asymmetry": 0.0, "isotope": "59Co", "quadrupole_coupling_size_MHz": 16.2, "highest_NQR_line_MHz": 3.46}, "Al1": {"Vzz_1e21_V_per_m2": 0.195, "asymmetry": 0.0, "Vzz_axis": "along c (towards a neighbouring S)", "isotope": "27Al", "quadrupole_coupling_size_MHz": 0.691, "highest_NQR_line_MHz": 0.207}, "Al2": {"Vzz_1e21_V_per_m2": 0.27, "asymmetry": 0.0, "Vzz_axis": "along c", "isotope": "27Al", "quadrupole_coupling_size_MHz": 0.959, "highest_NQR_line_MHz": 0.288}, "Cr": {"Vzz_1e21_V_per_m2": -0.57, "asymmetry": 0.66, "isotope": "53Cr", "quadrupole_coupling_size_MHz": 2.06, "highest_NQR_line_MHz": 1.1}, "S1": {"Vzz_1e21_V_per_m2": 5.16, "asymmetry": 0.0, "isotope": "33S", "quadrupole_coupling_size_MHz": 8.67, "highest_NQR_line_MHz": 4.33}, "S2": {"Vzz_1e21_V_per_m2": 0.94, "asymmetry": 0.0, "isotope": "33S", "quadrupole_coupling_size_MHz": 1.58, "highest_NQR_line_MHz": 0.792}, "S3": {"Vzz_1e21_V_per_m2": 1.17, "asymmetry": 0.9, "isotope": "33S", "quadrupole_coupling_size_MHz": 1.96, "highest_NQR_line_MHz": 1.11}, "S4": {"Vzz_1e21_V_per_m2": 5.14, "asymmetry": 0.16, "isotope": "33S", "quadrupole_coupling_size_MHz": 8.63, "highest_NQR_line_MHz": 4.33}}}, "ground_state": {"method": "r²SCAN", "program": "dft", "energy_above_hull_meV_per_atom": 0, "magnetic_order": "antiferromagnetic"}, "notes_on_the_results": {"notes": ["By Löwdin's projections, Al1's p orbital along the axis of Vzz holds 0.52 electrons, and the two across it 0.53 each on average; Al2's p orbital along the axis of Vzz holds 0.57 electrons, and the two across it 0.57 each on average. These counts move charge from anions to cations, so they compare only between sites with like neighbours, and to about 0.03 electron. In our tests an imbalance of under 0.2 electron followed the gradient poorly.", "Where the asymmetry is near 1, Vzz's sign and axis say little."]}, "run_times": {"this_property": ["r²SCAN single point with electric field gradients (28 atoms, 108 k-points, spin-polarised): 26 s on 16 vCPUs (AMD EPYC).", "r²SCAN single point (28 atoms, 108 k-points, spin-polarised): 37 s on 16 vCPUs (AMD EPYC).", "Together these used 17 vCPU-minutes."]}}